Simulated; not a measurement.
{"formula": "Pb2V3O9", "space_group": "P1", "property": "effective masses", "method": {"name": "r²SCAN+U without spin–orbit coupling or phonons, as the bare bands' conductivity masses, averaged over each edge's carriers at 300 K", "program": "The DFT code and BoltzTraP2 26.3.1"}, "notes": ["A carrier's mass is the harmonic mean over directions.", "The distance to the next band is the least at one k-point, among the states within 0.1 eV of the edge.", "Spin–orbit coupling on its heavy atoms can change the masses markedly.", "The moments are held in their order, which a real crystal may have lost at 300 K. Another order, even of nearly the same energy, can halve or double a heavy mass.", "Values are capped at 50 mₑ. A heavier mass is only rough, and the interpolation's noise can make it far too light.", "These masses can depend strongly on the U, and with the same U two codes differed by a quarter in one of our tests. Real carriers in such a crystal may hop as small polarons, which are left out.", "The remaining notes are on the crystal's structure and ground state.", "r²SCAN+U can choose the wrong magnetic order, or give one to a crystal that really has none.", "A U can give moments to a compound with one d electron that really has none, as it does the metal SrVO₃, and VO₂, whose ions really pair."], "caution": "Some of these results are doubtful; see the notes after them.", "structure": {"cell": {"a": 6.998, "b": 7.432, "c": 8.976, "alpha": 101.89, "beta": 103.27, "gamma": 116.12}, "sites": [["Pb", "1a", 0, 0, 0], ["Pb", "1a", 0.2332, 0.7165, 0.3355], ["Pb", "1a", 0.5862, 0.56, 0.1478], ["Pb", "1a", 0.817, 0.2656, 0.4792], ["V", "1a", 0.2634, 0.2267, 0.4022], ["V", "1a", 0.4053, 0.6627, 0.7296], ["V", "1a", 0.4149, 0.1733, 0.7514], ["V", "1a", 0.5569, 0.043, 0.0783], ["V", "1a", 0.8208, 0.7858, 0.5618], ["V", "1a", 1.0028, 0.4829, 0.9197], ["O", "1a", 0.0766, 0.023, 0.6564], ["O", "1a", 0.1165, 0.541, 0.7713], ["O", "1a", 0.195, 0.4681, 0.068], ["O", "1a", 0.23, 0.4302, 0.5124], ["O", "1a", 0.3892, 0.3135, 0.2745], ["O", "1a", 0.3812, 0.8487, 0.6691], ["O", "1a", 0.3873, 0.1078, 0.9503], ["O", "1a", 0.4276, 0.1573, 0.5309], ["O", "1a", 0.4512, 0.4145, 0.8135], ["O", "1a", 0.4373, 0.9556, 0.209], ["O", "1a", 0.5871, 0.8381, 0.9655], ["O", "1a", 0.6266, 0.7984, 0.4132], ["O", "1a", 0.7035, 0.7221, 0.707], ["O", "1a", 0.7428, 0.2498, 0.8276], ["O", "1a", 0.812, 0.2618, 0.1935], ["O", "1a", 0.867, 0.5977, 0.4632], ["O", "1a", 0.9625, 0.6748, 0.0192], ["O", "1a", 1.0086, 1.0069, 0.2853]], "relaxed_in": "r²SCAN+U (U = 1 eV on V)", "starting_structure": "a measured one from the Crystallography Open Database"}, "values": {"electron_mass_mₑ": 4.1, "electron_masses_by_direction_mₑ": {"along b": 1.4, "at 16° from [111]": "over 50", "at 21° from [10−1]": "over 50"}, "electron_density_of_states_mass_mₑ": 7.0, "effective_density_of_conduction_states_at_300_K_per_cm3": 4.6e+20, "distance_to_the_next_conduction_band_of_its_spin_eV": 0.08, "hole_mass_mₑ": 27, "hole_masses_by_direction_mₑ": {"at 6° from [101]": 13, "at 26° from [11−1]": 43, "at 25° from the normal to the ac plane": "over 50"}, "hole_density_of_states_mass_mₑ": 9.9, "effective_density_of_valence_states_at_300_K_per_cm3": 7.8e+20, "distance_to_the_next_valence_band_of_its_spin_eV": 0.02}, "ground_state": {"method": "r²SCAN+U", "program": "dft", "energy_above_hull_meV_per_atom": 2, "magnetic_order": "antiferromagnetic"}, "notes_on_the_results": {"notes": ["Electrons: 1.38 mₑ along b, 180 at 16° from [111] and 1700 at 21° from [10−1], with a harmonic mean of 4.12. Their density-of-states mass, with all bands and valleys, is 7.00 mₑ. At the edge's own wavevector, the next band of its spin lies 0.10 eV higher. Among the states within 0.1 eV of the edge, that vertical distance falls to about 0.08 eV.", "Holes: 13.2 mₑ at 6° from [101], 42.9 at 26° from [11−1] and 95 at 25° from the normal to the ac plane, with a harmonic mean of 27.4. Their density-of-states mass, with all bands and valleys, is 9.85 mₑ. At the edge's own wavevector, the next band of its spin lies 0.08 eV lower. Among the states within 0.1 eV of the edge, that vertical distance falls to about 0.02 eV.", "The gap of these bands, 1.57 eV, is well under HSE06's, 3.02, but HSE06 can overstate the gaps of such compounds, so either may be the nearer.", "The magnetic cell is twice as large as the crystal's primitive cell. That folds the bands, so the next band can be the same one, brought from another wavevector."], "on_the_method": {"known_error": "We have no test on magnets or on bands as narrow as its electrons' and holes', whose masses depend strongly on the functional and the U, and whose real carriers often hop as small polarons."}}, "run_times": {"this_property": ["r²SCAN+U single point with band energies, 7 runs (56 atoms, 48 k-points, spin-polarised): from 85 s (bands at 1 k-point) to 9.5 min (bands at 160 k-points) on 16 vCPUs (AMD EPYC), summing to 42 min.", "BoltzTraP2, band interpolation and Boltzmann transport (56 atoms, 12 bands, 256 irreducible k-points): 3 s on 4 vCPUs (AMD EPYC).", "Together these used 11 vCPU-hours."]}}